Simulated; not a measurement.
{"formula": "C13H12FNO4", "space_group": "P-1", "property": "relaxed structure and formation energy", "method": {"name": "r²SCAN+rVV10", "program": "dft", "known_error": "On molecular and organic crystals with hydrogen in our tests, none with a Hubbard U, it put 14 formation energies 0.1 eV per atom below their measured enthalpies, and made volumes 5% too small, on average. Its competing phases and elements may have used any of our builds. Put on one zero, their energies agreed within 0.13 meV per atom in nine of ten, but about one magnetic run in fifty ended in another state."}, "notes": ["The hull is built from a list of measured and predicted phases of these elements, in the same method. Most of those were relaxed by a learned potential and then loosely by DFT, which in a few left the potential's cell as it was.", "The formation energy leaves out zero-point energy, which matters with so much hydrogen, and in our tests those of compounds rich in N–H bonds lay 0.06 to 0.19 eV per atom below their measured enthalpies.", "The cohesive energy is relative to free atoms, and not to free molecules.", "An organic compound can lie far above the hull and still keep, since its bonds change only over high barriers.", "The groups are judged by their atoms' distances, and leave out bonds to metals.", "A label such as C1 counts that element's sites, in the structure's order.", "The formation energy is relative to graphite, H₂ molecules, O₂ molecules, N₂ molecules and F₂ molecules.", "Our list of phases has no other structure of this formula, so none was compared.", "In a crystal of molecules, the gap in r²SCAN+rVV10 was typically 35 to 45% narrower than by G₀W₀ in our tests."], "values": {"formation_energy_eV_per_atom": -0.366, "energy_above_hull_meV_per_atom": 234, "cohesive_energy_eV_per_atom": 5.05, "band_gap_eV": 2.86, "gap_is_direct": false, "least_direct_gap_eV": 2.89, "density_g_per_cm3": 1.54, "volume_Å3_per_atom": 9.23, "magnetic_order": "none", "covalent_groups_of_non_metals_per_formula_unit": {"C13H12FNO4": 1}, "dimensions_of_bonding": 0, "is_polar": false, "nearest_neighbours_Å": {"H–N": 1.02, "C–H": 1.08, "C–O": 1.22, "C–F": 1.35, "C–C": 1.38}, "neighbours": {"C1": "2 O at 1.44 Å and 2 C at 1.50 and 1.51 Å", "C2": "2 C at 1.40 Å and 1 N at 1.41 Å", "C3, C5, C10 and C13": "1 H at 1.08 Å and 2 C at 1.38 to 1.40 Å (C–C–C 118 to 121°)", "C4 and C7": "3 H at 1.09 Å and 1 C at 1.50 to 1.51 Å", "C6 and C8": "2 O at 1.22 to 1.36 Å and 1 C at 1.44 to 1.45 Å", "C9": "1 F at 1.35 Å and 2 C at 1.38 Å", "C11": "1 H at 1.08 Å, 1 N at 1.32 Å and 1 C at 1.38 Å (N–C–C 126°)", "C12": "3 C (1 at 1.38, 1 at 1.44 and 1 at 1.45 Å)", "H1, H2, H3, H4, H5, H6, H7, H8, H10, H11 and H12": "1 C at 1.08 to 1.09 Å", "H9": "1 N at 1.02 Å, facing 1 O at 2.02 Å (N–H···O 127°)", "O1 and O2": "2 C at 1.36 to 1.44 Å (117 to 119° apart)", "O3 and O4": "1 C at 1.22 Å", "N": "1 H at 1.02 Å and 2 C at 1.32 and 1.41 Å (C–N–C 125°)", "F": "1 C at 1.35 Å"}, "lowest_mixture_of_other_formulas": [{"formula": "C", "share_of_atoms": 0.419}, {"formula": "H2O", "space_group": "R-3", "share_of_atoms": 0.387, "formation_energy_eV_per_atom": -1.067, "structure_is_from": "the Materials Project"}, {"formula": "NH4F", "space_group": "P-43m", "share_of_atoms": 0.194, "formation_energy_eV_per_atom": -0.962, "structure_is_from": "our own calculations"}], "energy_above_that_mixture_meV_per_atom": 234}, "structure": {"cell": {"a": 6.223, "b": 9.251, "c": 10.634, "alpha": 87.98, "beta": 79.11, "gamma": 72.24}, "sites": [["C", "2i", 0.0273, 0.1377, 0.1766], ["C", "2i", 0.0267, 0.6133, 0.3209], ["C", "2i", 0.0821, 0.3154, 0.5605], ["C", "2i", 0.0714, 0.9866, 0.7691], ["C", "2i", 0.0935, 0.3693, 0.7797], ["C", "2i", 0.2608, 0.6566, 0.7035], ["C", "2i", 0.2848, 0.0858, 0.1402], ["C", "2i", 0.2771, 0.7176, 0.9289], ["C", "2i", 0.3104, 0.2306, 0.546], ["C", "2i", 0.3235, 0.2837, 0.7603], ["C", "2i", 0.3847, 0.4433, 0.2077], ["C", "2i", 0.3882, 0.6454, 0.805], ["C", "2i", 0.4363, 0.2136, 0.6423], ["H", "2i", -0.0097, 0.3269, 0.482], ["H", "2i", 0.0113, 0.4207, 0.8732], ["H", "2i", 0.0082, 0.0268, 0.6813], ["H", "2i", 0.0176, 0.0809, 0.8381], ["H", "2i", 0.2584, 0.9455, 0.7459], ["H", "2i", 0.3054, 0.4476, 0.125], ["H", "2i", 0.3384, -0.0159, 0.0792], ["H", "2i", 0.3445, 0.1744, 0.0888], ["H", "2i", 0.335, 0.5216, 0.3876], ["H", "2i", 0.359, 0.0591, 0.2262], ["H", "2i", 0.417, 0.2727, 0.8381], ["H", "2i", 0.3838, 0.8521, 0.3753], ["O", "2i", 0.0348, 0.7401, 0.7305], ["O", "2i", 0.0562, 0.8069, 0.939], ["O", "2i", 0.3371, 0.5925, 0.5991], ["O", "2i", 0.3621, 0.7009, 0.0249], ["N", "2i", 0.2579, 0.5245, 0.3101], ["F", "2i", 0.4147, 0.1612, 0.4311]], "relaxed_in": "r²SCAN+rVV10", "before_relaxation": {"source": "a measured one from the Crystallography Open Database", "space_group": "P-1", "cell": {"a": 6.3, "b": 9.475, "c": 10.765, "alpha": 88.95, "beta": 79.81, "gamma": 71.93}, "sites": [["C", "2i", 0.0148, 0.141, 0.1758], ["C", "2i", 0.0266, 0.6156, 0.3223], ["C", "2i", 0.0806, 0.314, 0.5611], ["C", "2i", 0.0838, 0.9789, 0.7737], ["C", "2i", 0.0914, 0.3677, 0.7777], ["C", "2i", 0.2668, 0.6545, 0.7032], ["C", "2i", 0.268, 0.0894, 0.1401], ["C", "2i", 0.2894, 0.7129, 0.9258], ["C", "2i", 0.3047, 0.2304, 0.547], ["C", "2i", 0.3181, 0.2826, 0.7579], ["C", "2i", 0.3829, 0.4468, 0.2106], ["C", "2i", 0.3945, 0.6419, 0.8032], ["C", "2i", 0.4278, 0.2136, 0.6424], ["H", "2i", 0.0023, 0.3232, 0.4942], ["H", "2i", 0.0192, 0.413, 0.8564], ["H", "2i", 0.0264, 0.0162, 0.6987], ["H", "2i", 0.0416, 0.0584, 0.8363], ["H", "2i", 0.2462, 0.9386, 0.7541], ["H", "2i", 0.3133, 0.4506, 0.1408], ["H", "2i", 0.3153, 0.0039, 0.0834], ["H", "2i", 0.3177, 0.1675, 0.0994], ["H", "2i", 0.3206, 0.525, 0.3763], ["H", "2i", 0.3334, 0.0637, 0.2147], ["H", "2i", 0.398, 0.2717, 0.8242], ["H", "2i", 0.4196, 0.8425, 0.3705], ["O", "2i", 0.0442, 0.7404, 0.7302], ["O", "2i", 0.0692, 0.8016, 0.9376], ["O", "2i", 0.3375, 0.5908, 0.6004], ["O", "2i", 0.3742, 0.698, 0.0202], ["N", "2i", 0.2576, 0.5267, 0.3114], ["F", "2i", 0.4093, 0.1614, 0.4326]]}}, "measured": ["Measured at 153 K: a = 6.300 Å, b = 9.475 Å, c = 10.765 Å, α = 88.95°, β = 79.81° and γ = 71.93° (Langer et al., Acta Crystallographica C, 2010; COD 2017761). The relaxed volume is 4.7% smaller. In the measured cell, the relaxed fractional coordinates put every atom but H within 0.11 Å of its measured place, and every H within 0.25 Å. A measured place of H is often rough, above all where it was found with X-rays, which hardly see H and put it too near the atom that it is bonded to."], "notes_on_the_results": {"notes": ["DFT reaches this structure both by itself and after a learned potential has taken the relaxation's first steps. No distortion of lower symmetry was looked for, except any that an order of spins or orbitals brings, so the crystal may be unstable against one.", "The strongest bonds, judged by their lengths, form separate C₁₃H₁₂O₄NF groups, and the shortest contact between those is H–O at 2.25 Å. Between atoms other than H it is O–O at 2.83 Å.", "The NH₄F in the mixture lies 11 meV per atom below a measured form, which is in space group P6_3mc (COD 2107259).", "No moments survive from a start with parallel spins.", "The band gap is indirect, from the zone-boundary point k = (0, 0, 0.5) to the zone-boundary point k = (0.5, 0, 0). The least direct gap lies at the zone-boundary point k = (0, 0, 0.5). Here k is in the reciprocal axes of the conventional cell."]}, "run_times": {"relaxation_and_ground_state": ["The learned potential PET-MAD, first guess at the structure, which DFT may not use (62 atoms): 22 s on 4 vCPUs (Intel Xeon).", "r²SCAN+rVV10 single point, 2 runs (62 atoms, 18 k-points, spin-polarised): 21 to 24 s each on 16 vCPUs (Intel Xeon).", "r²SCAN+rVV10 relaxation, 4 runs (62 atoms): from 21 s (12 k-points, 7 steps) to 80 s (18 k-points, 17 steps) on 16 vCPUs (Intel Xeon), summing to 2.7 min.", "r²SCAN+rVV10 single point with band energies, 2 runs (62 atoms, 18 k-points): 35 s (bands at 62 k-points) and 36 s (bands at 111 k-points) on 16 vCPUs (Intel Xeon).", "Together these used 75 vCPU-minutes."]}}